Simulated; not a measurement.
{"formula": "LiRhIn2", "space_group": "Fm-3m", "property": "relaxed structure and formation energy", "method": {"name": "r²SCAN", "program": "dft", "known_error": "On alloys and other crystals with few anions or none in our tests, it missed measured formation enthalpies by 0.05 eV per atom and volumes by 1.5% on average. Its competing phases and elements may have used one too. Put on one zero, their energies agreed within 0.13 meV per atom in nine of ten, but about one magnetic run in fifty ended in another state."}, "notes": ["A learned potential took the relaxation's first steps, and DFT finished it. No distortion of lower symmetry was looked for, except any that an order of spins or orbitals brings, so the crystal may be unstable against one.", "The hull is built from a list of measured and predicted phases of these elements, in the same method. Most of those were relaxed by a learned potential and then loosely by DFT, which in a few left the potential's cell as it was.", "In our tests the cohesive energies of 22 transition metals missed by 0.4 eV per atom on average, and a compound carries its elements' errors in proportion.", "The states at the Fermi level are averaged over about 0.1 eV.", "The formation energy is relative to bcc Li, fcc Rh and tetragonal In.", "Our list of phases has no other structure of this formula, so none was compared."], "values": {"formation_energy_eV_per_atom": -0.498, "energy_above_hull_meV_per_atom": 0, "cohesive_energy_eV_per_atom": 3.45, "band_gap_eV": 0.0, "states_at_fermi_level_per_eV_per_atom": 0.35, "unenhanced_sommerfeld_coefficient_mJ_per_K2_per_mol_of_atoms": 0.82, "density_g_per_cm3": 8.35, "volume_Å3_per_atom": 16.87, "magnetic_order": "none", "dimensions_of_bonding": 3, "is_polar": false, "nearest_neighbours_Å": {"Li–In": 2.8, "Rh–In": 2.8}, "neighbours": {"Li": "8 In at 2.80 Å and 6 Rh at 3.23 Å", "Rh": "8 In at 2.80 Å and 6 Li at 3.23 Å", "In": "4 Li at 2.80 Å, 4 Rh at 2.80 Å and 6 In at 3.23 Å"}, "lowest_mixture_of_other_formulas": [{"formula": "Li3Rh2In4", "space_group": "P-3m1", "share_of_atoms": 0.562, "formation_energy_eV_per_atom": -0.474, "structure_is_from": "Alexandria"}, {"formula": "LiRh2In4", "space_group": "R-3m", "share_of_atoms": 0.438, "formation_energy_eV_per_atom": -0.483, "structure_is_from": "Alexandria"}], "energy_above_that_mixture_meV_per_atom": -20}, "structure": {"cell": {"a": 6.463}, "sites": [["Li", "4a", 0, 0, 0], ["Rh", "4b", 0.5, 0.5, 0.5], ["In", "8c", 0.25, 0.25, 0.25]], "relaxed_in": "r²SCAN", "before_relaxation": {"source": "a calculated one from the Materials Project", "space_group": "Fm-3m", "cell": {"a": 6.472}, "sites": [["Li", "4a", 0, 0, 0], ["Rh", "4b", 0.5, 0.5, 0.5], ["In", "8c", 0.25, 0.25, 0.25]]}}, "notes_on_the_results": {"notes": ["The relaxed crystal is itself among the listed phases, one from the Materials Project, and the Materials Project or the COD lists a sample in its space group.", "No lower state came from starting with parallel or opposed spins."]}, "run_times": {"relaxation_and_ground_state": ["r²SCAN single point, 6 runs: from 4 s (4 atoms, 8×8×8 k-mesh, light settings) to 8 s (8 atoms, 256 k-points, spin-polarised, light settings) on 4 vCPUs (AMD EPYC), summing to 37 s.", "r²SCAN relaxation, 2 runs (4 atoms): 6 s (8×8×8 k-mesh, 4 steps) and 8 s (15×15×15 k-mesh, 2 steps) on 4 vCPUs (AMD EPYC).", "r²SCAN single point with band energies (4 atoms, 9×9×9 k-mesh, bands at 132 k-points): 6 s on 4 vCPUs (AMD EPYC).", "Together these used 3.8 vCPU-minutes."]}}